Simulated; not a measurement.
{"formula": "HfNb3O6", "space_group": "R-3", "property": "large polarons", "method": {"name": "r²SCAN, by Fröhlich's model and Feynman's solution of it, from the band masses, the Born charges and the vibrations at Γ", "program": "dft", "known_error": "In our tests on six simple semiconductors and halides, the electrons' coupling lay within 20% of the value that follows from measurements in five (listed by Devreese, arXiv:cond-mat/0004497) and was half of it in CuCl (whose measured phonon we took from memory), and holes, edges of d or f bands and compounds of Pb, Bi or Po weren't tested."}, "notes": ["Spin–orbit coupling is left out. Where an edge is made of the levels of Hf, other than s levels, it can change that carrier's mass severalfold, and the other values change with the mass.", "Masses are in electron masses, at the polar phonons' energy from each band edge, and α is the Fröhlich coupling. The model leaves out short-range forces, which can trap a carrier whatever its α.", "Here k is in the reciprocal vectors of the cell that is given.", "The remaining notes are on the crystal's structure and ground state.", "The gap in r²SCAN is typically 20 to 30% too narrow, by our tests."], "caution": "Some of these results are doubtful; see the notes after them.", "structure": {"cell": {"a": 8.152, "c": 14.552}, "sites": [["Hf", "6c", 0, 0, 0.2246], ["Nb", "18f", 0.0212, 0.2101, 0.4226], ["O", "18f", 0.0223, 0.2041, 0.6726], ["O", "18f", 0.0818, 0.5043, 0.8306]], "relaxed_in": "r²SCAN", "starting_structure": "a guess, made by putting other elements into another crystal's structure, and relaxing or resizing it with learned potentials"}, "values": {"electron_frohlich_coupling": 3.02, "electron_polaron_binding_meV": null, "electron_polaron_mass_m_e": null, "hole_frohlich_coupling": 2.06, "hole_polaron_binding_meV": 150, "hole_polaron_mass_m_e": 4.3, "mean_longitudinal_polar_phonon_meV": 71}, "ground_state": {"method": "r²SCAN", "program": "dft", "energy_above_hull_meV_per_atom": 0, "magnetic_order": "none"}, "notes_on_the_results": {"notes": ["ε∞ is 6.16 and ε₀ is 13.1, and 1/ε∞ − 1/ε₀, as a mean over directions, is 0.0857. The longitudinal polar modes that screen most lie between 35 and 96 meV.", "Electrons, at the zone-boundary point k = (0, 0.5, 1): the conductivity mass is 5.6, and α uses ⟨√m⟩² = 6.2. Summed over the polar modes, α is 3.02, and with a mean phonon of 71 meV the length √(ħ/2mω) is 2.9 Å. The polaron is bound by 223 meV, and its mass is 15. With the band's anisotropy, the coupling adds to the polaron's mass, to first order, as α = 4.42 would in a round band. By direction and band, the masses run from about 1.5 to 30 or more, so one mass stands for them only roughly. The polaron's binding and mass count as no value, and α is rough, since the length is too short for a model that treats the crystal as a continuum.", "Holes, at Γ: the conductivity mass is 2.8, and α uses ⟨√m⟩² = 2.9. Summed over the polar modes, α is 2.06, and with a mean phonon of 71 meV the length √(ħ/2mω) is 4.3 Å. The polaron is bound by 150 meV, and its mass is 4.3. So heavy a carrier, with so short a length, may really be a small polaron, which this model doesn't describe.", "Each band within 0.12 eV of an edge is calculated out to 0.4 Å⁻¹ from it, and interpolated smoothly between the calculated directions. The conductivity mass is from the carriers' mean squared speed in those bands, by Boltzmann's weights. Their kT is set to two fifths of the phonons' energy, so that a parabolic band's current would be carried at that energy.", "For the coupling and the range of masses, a band is taken as a parabola in each direction, which understates α and the polaron's mass where it flattens further out. Where it doesn't reach the phonons' energy, the parabola is fitted where it comes nearest to that, and is rough. In the coupling, a split-off band counts by its Boltzmann factor at 300 K, or is left out if it's over 0.04 eV away and flat in some direction. A polaron's mass is the conductivity mass times the factor that Feynman's whole solution gives for the ellipsoid that best fits its band.", "With so narrow a calculated gap, ε∞ and a light band's mass can be far off, and the polarons' values with them."]}, "run_times": {"this_property": ["r²SCAN DFPT Γ-point phonons, permittivity and Born charges with their ground state (20 atoms, 80 k-points, 80-point k-mesh for the density and further k-points of its own for the field's response): 96 s on 16 vCPUs (AMD EPYC).", "r²SCAN single point with band energies, 2 runs (20 atoms, 50 k-points): 11 s (bands at 77 k-points) and 20 s (bands at 189 k-points) on 16 vCPUs (AMD EPYC).", "Together these used 34 vCPU-minutes."]}}